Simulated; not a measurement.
{"formula": "TaMoZn4", "space_group": "F-43m", "property": "electric field gradients and quadrupole couplings", "method": {"name": "r²SCAN", "program": "dft", "known_error": "In our tests on 74 crystals, 83 quadrupole couplings of various elements lay typically 10% from the measured ones, and within 25% four times in five, though small ones can be far off."}, "notes": ["The gradients are for atoms at rest. Vzz is the tensor's principal value of largest size. A coupling is the size of eQVzz/h, for the isotope's tabulated quadrupole moment Q (Stone, IAEA, INDC(NDS)-0833, 2021).", "Spin–orbit coupling is left out, which can move the gradients at and beside Ta. In our tests it moved some heavy elements' by next to nothing, and Bi's in Bi₂Se₃ by over half."], "values": {"sites": {"Ta": {"Vzz_1e21_V_per_m2": 0.0}, "Mo": {"Vzz_1e21_V_per_m2": 0.0}, "Zn": {"Vzz_1e21_V_per_m2": 2.94, "asymmetry": 0.0, "Vzz_axis": "along ⟨111⟩", "isotope": "67Zn", "quadrupole_coupling_size_MHz": 8.67, "highest_NQR_line_MHz": 2.6}}}, "structure": {"cell": {"a": 6.963}, "sites": [["Ta", "4a", 0, 0, 0], ["Mo", "4c", 0.25, 0.25, 0.25], ["Zn", "16e", 0.6246, 0.6246, 0.6246]], "relaxed_in": "r²SCAN", "starting_structure": "a calculated one from the Alexandria database"}, "ground_state": {"method": "r²SCAN", "program": "dft", "energy_above_hull_meV_per_atom": 0, "magnetic_order": "none"}, "notes_on_the_results": {"notes": ["Among the atoms of Zn, Vzz lies along 4 different directions."]}, "run_times": {"this_property": ["r²SCAN single point with electric field gradients, 2 runs (6 atoms): 12 s (13×13×13 k-mesh) and 22 s (17×17×17 k-mesh) on 4 vCPUs (AMD EPYC)."]}}